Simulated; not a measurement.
{"formula": "Ba2GeP2", "space_group": "P2_1/c", "property": "point defect", "of": {"defect": "C on P's site", "site": ["P", "4e", 0.2369, 0.5988, 0.6582]}, "method": {"name": "HSE06 supercell at one k-point, with the atoms held where r²SCAN+rVV10 left them after a search in PBEsol, and corrected for its size", "program": "VASP 6.6.1, with our DFT code for the band gap and the permittivities, and pydefect 0.10.1 for the correction"}, "notes": ["Charges from +1 to −3 were calculated, in a supercell of 60 atoms whose images lie 9.5 Å apart. There, at one mean-value k-point, away from Γ, VASP relaxed 17 defect structures with PBEsol, and then, with r²SCAN+rVV10, the best at each charge that the defect held. A relaxation stops, often at its first step in the second functional, once it is predicted to gain under 4 meV more in the first or 8 meV in the second, and that gain is counted. One that runs out of steps may have up to 50 meV left. The size correction (after Kumagai and Oba) uses a static permittivity of 14.8 to 19.2 by axis. Of two sites it is on the one that is lowest at a charge of −1, by 0.11 eV in PBEsol. Its other charges were started only there, and on another site its levels may differ."], "caution": "Some of these results are doubtful; see the notes after them.", "values": {"host_band_gap_eV": 0.94, "stable_charges": [1, -1], "further_charges_may_be_stable": true, "transition_levels": [{"charges": "+1/-1", "above_valence_band_eV": 0.54, "below_conduction_band_eV": 0.4}]}, "structure": {"cell": {"a": 8.561, "b": 9.536, "c": 7.493, "beta": 105.97}, "sites": [["Ba", "4e", 0.0077, 0.1427, 0.2611], ["Ba", "4e", 0.4805, 0.6628, 0.0993], ["Ge", "4e", 0.357, 0.0296, 0.9737], ["P", "4e", 0.2369, 0.5988, 0.6582], ["P", "4e", 0.2446, 0.096, 0.6726]], "relaxed_in": "r²SCAN+rVV10", "starting_structure": "a calculated one from the Materials Project"}, "ground_state": {"method": "r²SCAN+rVV10", "program": "our DFT code", "energy_above_hull_meV_per_atom": 0, "magnetic_order": "none"}, "notes_on_the_results": {"notes": ["VASP then ran HSE06 on four of the defect's structures and on the perfect cell, with the atoms held. Those are the states that were stable in r²SCAN or might become so, and the hybrid hasn't tested any other charge. The valence-band top is the perfect cell's highest level, moved by r²SCAN's step from its k-point to the true top, and the gap of 0.9 eV is HSE06's by our DFT code.", "As the Fermi level rises through the gap, the defect's charge goes from +1 to −1. (+1/−1) lies 0.54 eV above the valence-band top and 0.40 eV below the conduction-band bottom. It takes more than one electron at once, but there the charge 0 lies 0.03 eV higher, so near that a negative U isn't shown.", "Counting from the valence-band top, the study from r²SCAN+rVV10's energies, in the same gap, has (+1/0) at 0.24 eV; (0/−1) at 0.48 eV.", "At a charge of −1, it has 1 Ge at 1.89 Å, where P had 1 Ge at 2.29 Å, and lies 0.3 Å off the site. At a charge of +1, it has 1 P at 1.88 Å and 2 Ge at 2.07 to 2.14 Å, where P had 1 Ge at 2.29 Å, and lies 2.7 Å off the site, and one Ge atom has moved 0.9 Å off its site.", "At a charge of +1 it has moved so far that it is really an interstitial beside a vacancy. Only the nearest neighbours are listed, so longer bonds may be left out.", "The remaining notes are on the crystal's structure and ground state.", "At its size, the gap in r²SCAN+rVV10 is typically 20 to 40% too narrow, by our tests, and can be under half the real one."], "on_the_method": {"known_error": "Only two deep acceptors' levels were checked, which were 0.06 and 0.13 eV deeper than measured."}}, "run_times": {"this_property": ["Our DFT code, r²SCAN single point (20 atoms, 20 k-points): 18 s on 4 vCPUs (AMD EPYC).", "Our DFT code, r²SCAN single point (20 atoms, 72 k-points): 11 s on 16 vCPUs (AMD EPYC).", "Our DFT code, r²SCAN single point with band energies, 5 runs (20 atoms): from 12 s (36 k-points, bands at 4 k-points) to 28 s (40 k-points, bands at 103 k-points) on 16 vCPUs, summing to 95 s.", "Our DFT code, HSE06 single point with band energies (20 atoms, 36 k-points, bands at 2 k-points): 4.2 min on 32 vCPUs (Intel Xeon).", "Our DFT code, r²SCAN DFPT Γ-point phonons, permittivity and Born charges with their ground state (20 atoms, 40 k-points, further k-points of its own for the field's response): 3.3 min on 16 vCPUs (Intel Xeon).", "pydefect, finite-size charge corrections, 45 runs: 2 to 5 s each on 4 vCPUs, summing to 2.0 min.", "Its runs, timed or not, include those on the perfect crystal, and the semilocal search for the defect's structures."]}}